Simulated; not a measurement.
{"formula": "SrPtBi2", "space_group": "Cmcm", "property": "optical response and colour of a metal", "method": {"name": "r²SCAN+rVV10", "program": "dft", "known_error": "In our tests on 21 metals, its reflectance near 633 nm missed the measured one by 4 percentage points in the median, but by 19 to 28 in copper, TiN and AuAl₂, and in an earlier test by 38 in VN."}, "notes": ["The spectrum is that of independent particles, without local fields or spin–orbit coupling. The free electrons' damping isn't calculated, but taken as 0.1 eV. The transitions between bands are smeared by 0.1 eV, and their lifetimes, which would smooth peaks and dips, are left out.", "A reflectance is a flat surface's at normal incidence, and the colour is that of its mirror reflection in daylight. They and ε are means over polarisations. The film is free-standing and has that mean ε, and the sunlight is AM1.5G. The sphere is far smaller than the wavelength, and a value for a range is a mean over photon energy.", "The lowest plasmon is taken as the first energy at which ε₁ rises through zero with an ε₂ under 2, or under 5 if that zero is sharp. The strongest peak of energy loss can lie far higher. Over 8 eV ε₁ often grazes zero, so the plasmon can be many eV wide, and another zero could have counted. Its energy hasn't been tested against measurement."], "structure": {"cell": {"a": 4.789, "b": 18.854, "c": 5.193}, "sites": [["Sr", "4c", 0, 0.1074, 0.25], ["Pt", "4c", 0, 0.3153, 0.25], ["Bi", "4c", 0, 0.4579, 0.25], ["Bi", "4c", 0, 0.7441, 0.25]], "relaxed_in": "r²SCAN+rVV10", "starting_structure": "a calculated one from the Alexandria database"}, "values": {"unscreened_plasma_energy_of_free_electrons_eV": 3.95, "least_unscreened_plasma_energy_over_polarisations_eV": 2.55, "polarisation_of_plasmon_and_onset": "along c", "lowest_plasmon_eV": 10.85, "interband_onset_eV": null, "reflectance_percent": {"450 nm": 43, "550 nm": 45, "633 nm": 49, "650 nm": 50}, "permittivity_at_633_nm": {"ε1": -1.1, "ε2": 12}, "interband_ε2": {"0.5 eV": 58, "0.75 eV": 45, "1 eV": 25, "1.25 eV": 21, "1.5 eV": 16, "2 eV": 12, "3 eV": 9.7, "5 eV": 8.1}, "plasmonic_quality_−ε1/ε2_at_633_nm": 0.1, "colour_CIELAB": {"L*": 73, "a*": 2, "b*": 4, "C*": 4}, "sunlight_absorbed_by_an_opaque_piece_percent": 44, "daylight_through_a_10_nm_film_percent": 37, "width_of_hyperbolic_range_eV": 0.0, "absorption_of_a_small_sphere_in_water_um2_per_um3": {"400 to 700 nm": 20, "700 to 1350 nm": 7.0}, "mean_interband_ε2_from_800_to_2500_nm": 31}, "ground_state": {"method": "r²SCAN+rVV10", "program": "dft", "energy_above_hull_meV_per_atom": 65, "magnetic_order": "none"}, "notes_on_the_results": {"notes": ["The free electrons' plasma energy is 3.95 eV (4.0 along a, 2.6 along b and 4.9 along c). The plasmon is given for light polarised along c, where the crystal conducts best. With the transitions between bands, the lowest plasmon lies at 10.85 eV, where that polarisation's ε₁ rises through zero and ε₂, with the free electrons' part, is 0.97.", "For light polarised along c, the ε₂ of the transitions between bands is already over 1 at 0.3 eV, the lowest energy that is looked at, so no onset is given. A clear window, in which it stays under 1 just above the plasmon, is looked for only where the plasmon lies under 5 eV.", "At 633 nm, by axis, ε is 1.1 + 6.8i along a, 4.8 + 18i along b and −9.3 + 11i along c. Depending on the polarisation, it reflects 33% along a, 48% along b and 65% along c, a contrast of 33 points by the unrounded values.", "The absorption of a small sphere of it in water has no strong, clear peak between 0.5 and 5 eV, but rises to 62 μm² per μm³ by 5 eV. The sphere's plasmon needs ε₁ near −3.5 and a small ε₂.", "From 0.46 eV to 5.06 eV, ε₁ is negative for one polarisation and positive for another. But to count as hyperbolic it has to be larger in size than ε₂ in both, and no such range is 0.05 eV wide. Within that stretch it comes nearest at 1.13 eV, where ε is −12 + 14i along a, 11 + 21i along b and −29 + 32i along c.", "The remaining notes are on the crystal's structure and ground state.", "Another structure of this formula, one from OQMD in space group Pnma, lies 53 meV per atom below the crystal."]}, "run_times": {"this_property": ["r²SCAN+rVV10 single point with independent-particle optics (8 atoms, 280 k-points, 140-point k-mesh for the optics, 144 bands, k·p interpolation between the k-points): 2.6 min on 4 vCPUs (Intel Xeon)."]}}